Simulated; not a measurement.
{"material": "amorphous GeO₂ on 4H-SiC", "family": "amorphous insulators on GaN and silicon carbide", "design": {"channel": "4H-SiC", "host": "Ge", "guest": null, "share": 0.3, "nitrogen": 0}, "what": "one cell of amorphous GeO₂", "formula": "Ge38O76", "method": "Quenched from the melt with the learned potential PET-MAD, which also gave the vibrations, and relaxed with its cell in r²SCAN (our DFT code). The gap with vibrations is from one snapshot, so its difference from the gap at rest is noisy. A gap is at Γ. It passes over one filled level for every 20 anions, and up to as many empty ones that are spread over fewer than ten atoms. The optical permittivity is from r²SCAN in VASP.", "check_against_measurements": {"summary": "Barriers for holes were compared with 18 photoemission values from three groups, mostly of simple oxides on GaN. A change of insulator within one group's values was 0.63 eV off, against 1.03 eV for predicting no change, but among the metal oxides alone it was hardly better than predicting no change. Barriers for electrons failed the same check (1.6 eV off, no better than no change), and oxynitrides, the interface's own dipole and the other properties are unchecked.", "properties": {"barrier for holes": {"bar": "missed, with an error in a change of 0.63 eV, where 0.5 was allowed and predicting no change gives 1.03", "least_change_taken_as_resolved": "0.65 eV"}}, "failed": {"barrier for electrons": "an error in a change of 1.63 eV, against a bar of 0.50 and 1.60 for predicting no change"}}, "known_limit": "Against 12 measured cases on GaN and SiC, ten of this method's conduction edges were within about 0.8 eV, as often high as low. MgO's was about 3 eV too low, and that of an oxide of Al and Ti 1.5 eV too high. So a change in the barrier for electrons between insulators was no better than predicting none.", "caveats": ["By our own rule, a cell is partly crystallised if its cations' strongest Bragg peak is over half a perfect crystal's. Glassy ones have 0.15 to 0.4 of it, and some lie between.", "The hybrid's gaps of these glasses can miss those of real films by about 2 eV either way. Silica's is 9.9 eV against a measured 8.9 (Afanas'ev and Stesmans, 2000), and MgO's barriers on GaN are 2.3 eV for holes and 0.1 for electrons, against a measured 1.2 and 2.8 (Supardan and colleagues, 2019)."], "quench_ps": 14.4, "partly_crystallised": false, "density_g_cm3": 3.527, "optical_permittivity_zz": 2.583, "gap_ev": {"r2scan": 3.187, "hse06": 4.402, "dielectric_dependent_pbe0": 6.619, "dielectric_dependent_pbe0_with_vibrations": 6.048}, "cations": {"Ge": {"anions_around": 4.079, "median_bond_angstrom": 1.754}}, "largest_force_left_ev_angstrom": 0.018, "structure_from_learned_potential": {"lattice_angstrom": [[12.409, 0.0, 0.0], [0.0, 12.409, 0.0], [0.0, 0.0, 12.409]], "sites_fractional": [["O", 0.0086, 0.85, 0.7628], ["O", 0.3069, 0.4997, 0.4322], ["O", 0.1971, 0.4687, 0.2237], ["Ge", 0.1232, 0.2373, 0.4016], ["O", 0.7466, 0.9072, 0.2405], ["Ge", 0.5689, 0.3146, 0.9469], ["Ge", 0.9205, 0.9242, 0.4913], ["O", 0.0238, 0.1257, 0.6312], ["O", 0.0405, 0.2325, 0.2861], ["O", 0.3051, 0.247, 0.0898], ["O", 0.6328, 0.3308, 0.2119], ["O", 0.3922, 0.0279, 0.1095], ["O", 0.1137, 0.3189, 0.0282], ["O", 0.0563, 0.9313, 0.5555], ["O", 0.9773, 0.4545, 0.2823], ["Ge", 0.6925, 0.7173, 0.7819], ["Ge", 0.8853, 0.0999, 0.65], ["Ge", 0.3546, 0.7389, 0.9186], ["O", 0.2802, 0.245, 0.8665], ["Ge", 0.9344, 0.8782, 0.0398], ["O", 0.9055, 0.7852, 0.1412], ["Ge", 0.2674, 0.6985, 0.6944], ["Ge", 0.74, 0.9914, 0.1276], ["Ge", 0.8554, 0.8174, 0.2673], ["O", 0.2591, 0.9591, 0.5541], ["O", 0.1843, 0.2959, 0.6662], ["O", 0.4303, 0.6171, 0.9116], ["O", 0.4696, 0.1763, 0.2194], ["Ge", 0.5439, 0.3611, 0.6761], ["O", 0.3272, 0.0178, 0.336], ["O", 0.8593, 0.3023, 0.1523], ["O", 0.449, 0.0959, 0.5101], ["Ge", 0.5251, 0.6602, 0.1873], ["O", 0.2467, 0.7166, 0.0054], ["O", 0.7334, 0.5846, 0.4814], ["O", 0.075, 0.4513, 0.8514], ["Ge", 0.089, 0.5503, 0.7534], ["O", 0.6397, 0.779, 0.4092], ["Ge", 0.4138, 0.1639, 0.0783], ["O", 0.6651, 0.1256, 0.4274], ["O", 0.332, 0.7851, 0.7869], ["Ge", 0.6976, 0.656, 0.3653], ["O", 0.0293, 0.6713, 0.9324], ["O", 0.9978, 0.6547, 0.7258], ["O", 0.5432, 0.3424, 0.8144], ["Ge", 0.1433, 0.0468, 0.5852], ["Ge", 0.4126, 0.517, 0.01], ["Ge", 0.929, 0.3193, 0.2763], ["Ge", 0.5776, 0.824, 0.9985], ["O", 0.2149, 0.0785, 0.7089], ["O", 0.5176, 0.4233, 0.0198], ["O", 0.0949, 0.4921, 0.625], ["Ge", 0.9468, 0.7436, 0.8378], ["O", 0.2491, 0.2896, 0.3631], ["Ge", 0.0669, 0.5154, 0.1877], ["Ge", 0.015, 0.4002, 0.9683], ["O", 0.4119, 0.3978, 0.2503], ["O", 0.7025, 0.1229, 0.1605], ["O", 0.1681, 0.7507, 0.6107], ["O", 0.871, 0.8313, 0.9243], ["O", 0.5205, 0.5625, 0.4926], ["O", 0.0961, 0.6531, 0.1623], ["O", 0.6233, 0.6815, 0.6688], ["O", 0.9912, 0.4917, 0.0693], ["Ge", 0.1845, 0.1998, 0.7695], ["Ge", 0.3639, 0.9895, 0.4734], ["O", 0.904, 0.3277, 0.9214], ["O", 0.4431, 0.8711, 0.4689], ["O", 0.2155, 0.6032, 0.7844], ["O", 0.8426, 0.9724, 0.6089], ["O", 0.8172, 0.687, 0.3042], ["Ge", 0.5132, 0.306, 0.2789], ["O", 0.9234, 0.785, 0.5503], ["Ge", 0.6327, 0.5705, 0.5772], ["O", 0.6173, 0.7963, 0.8632], ["Ge", 0.8039, 0.1602, 0.4426], ["O", 0.8267, 0.2771, 0.3648], ["O", 0.9508, 0.3349, 0.6969], ["Ge", 0.0659, 0.3546, 0.6176], ["O", 0.8914, 0.0538, 0.4175], ["O", 0.5785, 0.2359, 0.624], ["O", 0.1611, 0.1184, 0.4615], ["O", 0.8174, 0.6714, 0.8013], ["O", 0.4384, 0.8345, 0.9837], ["Ge", 0.0361, 0.7967, 0.6337], ["O", 0.292, 0.4508, 0.9841], ["O", 0.4595, 0.7583, 0.2648], ["Ge", 0.2449, 0.3176, 0.9825], ["O", 0.5036, 0.1908, 0.9776], ["Ge", 0.3935, 0.5209, 0.5406], ["O", 0.612, 0.5891, 0.2734], ["O", 0.9448, 0.8687, 0.3591], ["O", 0.5438, 0.9616, 0.2849], ["O", 0.8699, 0.0005, 0.0701], ["O", 0.4198, 0.5861, 0.1332], ["Ge", 0.1096, 0.7224, 0.0379], ["Ge", 0.7275, 0.2593, 0.1316], ["Ge", 0.4305, 0.032, 0.2461], ["Ge", 0.2871, 0.4165, 0.3186], ["O", 0.6978, 0.2916, 0.9962], ["Ge", 0.9422, 0.2494, 0.8099], ["O", 0.0683, 0.1997, 0.8487], ["O", 0.0478, 0.3269, 0.4815], ["O", 0.3612, 0.6366, 0.6117], ["O", 0.6085, 0.7181, 0.0865], ["O", 0.6471, 0.4564, 0.6563], ["O", 0.0758, 0.8622, 0.0385], ["O", 0.8569, 0.1407, 0.7837], ["Ge", 0.5568, 0.1827, 0.4961], ["O", 0.6393, 0.9437, 0.0377], ["O", 0.5174, 0.2953, 0.4173], ["Ge", 0.5242, 0.84, 0.3602], ["O", 0.4199, 0.41, 0.627], ["O", 0.8131, 0.198, 0.5771]]}, "structure_after_r2scan": {"lattice_angstrom": [[12.354, -0.159, -0.322], [-0.159, 12.248, 0.182], [-0.322, 0.182, 12.386]], "sites_fractional": [["O", 0.0179, 0.8535, 0.7494], ["O", 0.3127, 0.5126, 0.4199], ["O", 0.1987, 0.4659, 0.2136], ["Ge", 0.1252, 0.2376, 0.4062], ["O", 0.7475, 0.904, 0.2342], ["Ge", 0.5579, 0.3163, 0.9457], ["Ge", 0.9222, 0.9205, 0.4792], ["O", 0.0305, 0.1161, 0.6317], ["O", 0.0401, 0.2337, 0.2876], ["O", 0.3035, 0.2496, 0.0974], ["O", 0.6311, 0.3338, 0.2099], ["O", 0.3815, 0.0243, 0.1164], ["O", 0.1074, 0.3138, 0.0313], ["O", 0.0602, 0.9261, 0.5467], ["O", 0.9837, 0.459, 0.2827], ["Ge", 0.6986, 0.7271, 0.788], ["Ge", 0.8919, 0.0852, 0.6472], ["Ge", 0.3501, 0.7486, 0.9147], ["O", 0.2769, 0.2405, 0.8785], ["Ge", 0.9378, 0.8883, 0.0375], ["O", 0.8966, 0.7855, 0.1293], ["Ge", 0.2634, 0.6915, 0.6901], ["Ge", 0.7454, 0.9975, 0.1252], ["Ge", 0.8576, 0.8142, 0.2582], ["O", 0.2675, 0.9536, 0.5636], ["O", 0.1793, 0.2982, 0.6783], ["O", 0.4229, 0.6259, 0.9106], ["O", 0.4706, 0.174, 0.2224], ["Ge", 0.5458, 0.3626, 0.6749], ["O", 0.3306, 0.0186, 0.3457], ["O", 0.8581, 0.3115, 0.151], ["O", 0.4599, 0.0897, 0.5265], ["Ge", 0.521, 0.6616, 0.1912], ["O", 0.2507, 0.7307, 0.0088], ["O", 0.7377, 0.5827, 0.4892], ["O", 0.0609, 0.4497, 0.8526], ["Ge", 0.0796, 0.5465, 0.7504], ["O", 0.6477, 0.7787, 0.4115], ["Ge", 0.406, 0.1619, 0.0813], ["O", 0.662, 0.1268, 0.4245], ["O", 0.3193, 0.789, 0.7803], ["Ge", 0.7014, 0.6548, 0.369], ["O", 0.0348, 0.682, 0.9331], ["O", 0.9935, 0.6572, 0.7242], ["O", 0.5283, 0.3313, 0.8099], ["Ge", 0.1504, 0.0398, 0.5882], ["Ge", 0.4052, 0.5205, 0.0071], ["Ge", 0.9305, 0.3226, 0.2776], ["Ge", 0.5775, 0.8316, 0.9978], ["O", 0.2224, 0.075, 0.7146], ["O", 0.5101, 0.4277, 0.0111], ["O", 0.0742, 0.4882, 0.6234], ["Ge", 0.9541, 0.7548, 0.8346], ["O", 0.251, 0.2957, 0.3736], ["Ge", 0.068, 0.5174, 0.1836], ["Ge", 0.0055, 0.394, 0.9693], ["O", 0.4121, 0.3979, 0.2487], ["O", 0.7068, 0.1259, 0.1636], ["O", 0.1612, 0.7363, 0.5996], ["O", 0.8861, 0.8539, 0.9101], ["O", 0.5224, 0.5793, 0.4967], ["O", 0.0982, 0.6579, 0.1629], ["O", 0.6344, 0.6966, 0.6672], ["O", 0.988, 0.4909, 0.0644], ["Ge", 0.1828, 0.1915, 0.7758], ["Ge", 0.3714, 0.9835, 0.4833], ["O", 0.8996, 0.3081, 0.9207], ["O", 0.4484, 0.864, 0.4752], ["O", 0.2117, 0.5937, 0.781], ["O", 0.8462, 0.9602, 0.5971], ["O", 0.8176, 0.6837, 0.3027], ["Ge", 0.5147, 0.3063, 0.2788], ["O", 0.9199, 0.7778, 0.5366], ["Ge", 0.6383, 0.5809, 0.5833], ["O", 0.6196, 0.7953, 0.8678], ["Ge", 0.8039, 0.1569, 0.4373], ["O", 0.8269, 0.2791, 0.3619], ["O", 0.9456, 0.3186, 0.6988], ["Ge", 0.057, 0.3464, 0.6204], ["O", 0.8863, 0.0509, 0.4056], ["O", 0.5958, 0.2447, 0.6234], ["O", 0.1673, 0.1172, 0.4665], ["O", 0.8221, 0.6773, 0.8139], ["O", 0.4397, 0.8487, 0.9708], ["Ge", 0.0339, 0.7877, 0.6253], ["O", 0.2816, 0.4538, 0.9811], ["O", 0.4556, 0.7523, 0.2714], ["Ge", 0.2371, 0.317, 0.9866], ["O", 0.4968, 0.1898, 0.9848], ["Ge", 0.3961, 0.5276, 0.5363], ["O", 0.6102, 0.5867, 0.2778], ["O", 0.9521, 0.8708, 0.3477], ["O", 0.5438, 0.9584, 0.2895], ["O", 0.8752, 0.0092, 0.0715], ["O", 0.4156, 0.5857, 0.1312], ["Ge", 0.115, 0.7343, 0.0415], ["Ge", 0.7242, 0.2656, 0.1324], ["Ge", 0.4286, 0.0292, 0.2531], ["Ge", 0.2909, 0.4193, 0.3147], ["O", 0.6906, 0.3004, 0.996], ["Ge", 0.941, 0.2308, 0.8135], ["O", 0.0689, 0.1818, 0.8541], ["O", 0.0447, 0.3189, 0.4832], ["O", 0.3611, 0.6331, 0.6167], ["O", 0.6029, 0.7269, 0.094], ["O", 0.6445, 0.4692, 0.6732], ["O", 0.08, 0.8734, 0.0496], ["O", 0.8602, 0.116, 0.7806], ["Ge", 0.5635, 0.183, 0.5006], ["O", 0.6439, 0.9537, 0.0288], ["O", 0.5192, 0.2951, 0.4179], ["Ge", 0.5253, 0.8348, 0.367], ["O", 0.4226, 0.4066, 0.6134], ["O", 0.8204, 0.1876, 0.5726]]}, "run_times": ["r²SCAN and HSE06 on the channel's crystal in our DFT code (8 atoms): 8 s on 16 vCPUs (Intel Xeon).", "melt, quench and vibrations of the glass with PET-MAD, 6 runs (114 atoms): 2,234 to 2,953 s each on 4 vCPUs (AMD EPYC).", "r²SCAN relaxation of the glass in our DFT code, 6 runs (114 atoms): 148 to 634 s each on 16 vCPUs (AMD EPYC, Intel Xeon).", "levels of the glass in our DFT code, once with HSE06 and twice with dielectric-dependent PBE0, 6 runs (114 atoms): 408 to 4,064 s each on 16 vCPUs (AMD EPYC, Intel Xeon).", "melt and quench of the insulator on the channel with PET-MAD, 10 runs (285 atoms): 1,454 to 3,726 s each on 16 vCPUs (AMD EPYC).", "r²SCAN relaxation of the stack in our DFT code, 10 runs (381 atoms): 184 to 346 s each on 16 vCPUs (AMD EPYC)."]}